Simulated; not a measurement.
{"formula": "BaCu2SnTe4", "space_group": "I222", "property": "band gap", "method": {"name": "HSE06, without phonons or spin–orbit coupling, but for the values that name the coupling", "program": "dft", "known_error": "In our tests on 80 compounds of Cu or Ag, HSE06 missed the measured gap by 0.35 eV on average, and was usually too narrow."}, "notes": ["The change that spin–orbit coupling makes to the gap is from HSE06 made self-consistent with it.", "Coordinates of k are in the reciprocal axes of the conventional cell.", "The remaining notes are on the crystal's structure and ground state.", "The ground state's two gaps alone don't show whether spin–orbit coupling has inverted the bands.", "r²SCAN+rVV10 puts Cu's and Ag's filled d levels too high, so such a compound's gap is typically 0.6 to 1.1 eV too narrow, and can close."], "values": {"band_gap_eV": 0.54, "gap_type": "direct", "valence_top_at": "zone-boundary point k = (0, 0, 1)", "conduction_bottom_at": "zone-boundary point k = (0, 0, 1)", "least_direct_gap_eV": 0.54, "band_gap_with_spin_orbit_eV": 0.59, "least_direct_gap_with_spin_orbit_eV": 0.59}, "structure": {"cell": {"a": 7.149, "b": 8.309, "c": 8.741}, "sites": [["Ba", "2a", 0, 0, 0], ["Cu", "4j", 0, 0.5, 0.1454], ["Sn", "2c", 0, 0, 0.5], ["Te", "8k", 0.2335, 0.1864, 0.3191]], "relaxed_in": "r²SCAN+rVV10", "starting_structure": "a calculated one from the Alexandria database"}, "ground_state": {"method": "r²SCAN+rVV10", "program": "dft", "energy_above_hull_meV_per_atom": 92, "band_gap_eV": 0.0, "band_gap_with_spin_orbit_eV": 0.06, "magnetic_order": "none"}, "notes_on_the_results": {"notes": ["The structure was relaxed as a metal's, since r²SCAN+rVV10 leaves it no gap."]}, "run_times": {"this_property": ["HSE06 single point with band energies, 6 runs (8 atoms): from 19 s (3×3×3 k-mesh, bands at 3 k-points) to 44 s (4×4×4 k-mesh, bands at 4 k-points) on 16 vCPUs (AMD EPYC), summing to 2.8 min.", "HSE06 single point, 3 runs (8 atoms): from 13 s (3×3×3 k-mesh) to 23 s (4×4×4 k-mesh) on 16 vCPUs (AMD EPYC), summing to 53 s.", "HSE06+SOC single point with band energies, 2 runs (8 atoms, 45 k-points): 2.2 min (bands at 2 k-points) and 2.3 min (bands at 4 k-points) on 32 vCPUs (AMD EPYC).", "Together these used 3.4 vCPU-hours."]}}